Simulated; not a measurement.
{"formula": "Ge5Te4S", "space_group": "Imm2", "property": "point defect", "of": {"defect": "S vacancy"}, "method": {"name": "DD-RSH-CAM supercell at one k-point, with the atoms held where r²SCAN+rVV10 left them after a search in PBEsol, and corrected for its size", "program": "VASP 6.6.1, with our DFT code for the band gap and the permittivities, and pydefect 0.10.1 for the correction", "known_error": "Seven anion vacancies' levels were 0.2 eV from measured ones on average."}, "notes": ["Those differ slightly, which adds to the error of any difference between the runs, and can by itself fail a check.", "VASP then ran DD-RSH-CAM on four of the defect's structures and on the perfect cell, with the atoms held. Those are the states that were stable in r²SCAN or might become so, and the hybrid hasn't tested any other charge. The valence-band top is the perfect cell's highest level, moved by r²SCAN's step from its k-point to the true top, and the gap of 0.4 eV is DD-RSH-CAM's by our DFT code. These values leave out spin–orbit coupling, which narrows the ground state's gap by 0.07 eV. DD-RSH-CAM's share of exact exchange falls from 100% at short range to 3% at long range, which is the inverse of the crystal's electronic permittivity, and is half way between at 0.4 Å.", "A shallow level's depth isn't the hybrid's own, since the model takes its mass and permittivity from the study in r²SCAN."], "caution": "Some of these results are doubtful; see the notes after them.", "values": {"host_band_gap_eV": 0.37, "stable_charges": [0, -1, -2], "further_charges_may_be_stable": true, "transition_levels": [{"charges": "0/-1", "above_valence_band_eV": 0.0, "below_conduction_band_eV": 0.37, "kind": "shallow acceptor"}, {"charges": "-1/-2", "above_valence_band_eV": 0.0, "below_conduction_band_eV": 0.37, "kind": "shallow acceptor"}]}, "structure": {"cell": {"a": 4.07, "b": 29.217, "c": 4.345}, "sites": [["Ge", "2a", 0, 0, 0], ["Ge", "4d", 0, 0.2, 0.0633], ["Ge", "4d", 0, 0.4055, 0.0676], ["Te", "4d", 0, 0.099, 0.1328], ["Te", "4d", 0, 0.3021, 0.1307], ["S", "2b", 0, 0.5, 0.1501]], "relaxed_in": "r²SCAN+rVV10", "starting_structure": "a calculated one from the Alexandria database"}, "ground_state": {"method": "r²SCAN+rVV10", "program": "our DFT code", "energy_above_hull_meV_per_atom": 73, "magnetic_order": "none"}, "notes_on_the_results": {"notes": ["Charges from +2 to −4 were calculated, in a supercell of 60 atoms whose images lie 9.6 Å apart. There, at one mean-value k-point, away from Γ, VASP relaxed 22 defect structures with PBEsol, and then, with r²SCAN+rVV10, the best at each charge that the defect held. A relaxation stops, often at its first step in the second functional, once it is predicted to gain under 4 meV more in the first or 8 meV in the second, and that gain is counted. One that runs out of steps may have up to 50 meV left. The size correction (after Kumagai and Oba) uses a static permittivity taken as 37 to over 200 by axis. In our DFT code's perturbation theory with r²SCAN a polar vibration is imaginary, at 72i cm⁻¹, perhaps only for want of k-points, and that vibration is taken as real and very soft. That functional gives this crystal a direct gap of only 0.47 eV, so the permittivity is a rough one, from a coarse k-mesh that avoids the points of high symmetry.", "The study in r²SCAN has these doubts. A charge more negative than −2 would be unusual for this defect, and isn't counted. Whether a charge more negative than −2 is stable isn't known, since that turns on an energy that this method can't give. The hybrid ran only on its structures, so a level beside a charge of −4 isn't settled here either.", "As the Fermi level rises through the gap, the defect's charge seems to go from 0 to −1, then −2, then −4. (0/−1) is shallow: no deeper state of its hole was found, and a hydrogen-like model with a calculated band mass of 0.15 free-electron masses binds it by under 0.01 eV. (−1/−2) is shallow: no deeper state of its hole was found, and a hydrogen-like model with a calculated band mass of 0.15 free-electron masses binds it by under 0.01 eV. (−2/−4) isn't settled, and came out 0.24 eV above the valence-band top and 0.13 eV below the conduction-band bottom. It takes more than one electron at once (negative U), and there the charge −3 lies 0.20 eV higher. No positive state was found to be stable in the gap.", "Counting from the valence-band top, the study from r²SCAN+rVV10's energies, in HSE06's gap of 0.6 eV, has (0/−1) shallow, under 0.01 eV from the valence-band top by a hydrogen-like model; (−1/−2) shallow, under 0.01 eV from the valence-band top by a hydrogen-like model; (−2/−4) at 0.20 eV. That puts (−2/−4) 0.35 eV below HSE06's conduction-band bottom. Not all of that study's levels are settled.", "At a charge of −2, one Ge atom nearby moves 3.3 Å, into the empty site, and then has 5 Ge at 2.57 to 3.03 Å. At a charge of −4, one Ge atom nearby moves 2.9 Å, into the empty site, and then has 5 Ge at 2.53 to 2.97 Å.", "In DD-RSH-CAM some of the charge is in a band at a charge of −1, so that state is left out.", "That near the conduction-band bottom, and at so high a charge, (−2/−4) may not lie in the gap at all, given the error of the correction for the cell's size. At a charge of −4 the defect has more electrons than its kind usually holds. The extra electrons may be trapped on the host's atoms beside it, and no run shows whether they would be lower if trapped far away.", "These further numbers aren't settled. A state at a charge of −1 isn't counted, since some of the charge is in a band. If it is counted, then by DD-RSH-CAM's own states, at −1, −2, −3 and −4, (−1/−2) lies 0.16 eV inside the valence band. The energy of so spread a hole depends on the cell. At its one k-point, the perfect crystal's highest filled level lies 0.25 eV below the valence-band top, and the hole gains up to 0.05 eV by exchange with itself.", "At a charge of −2 and −4 it has in effect become Ge on S's site beside a vacancy of Ge. No barrier to that change was calculated, so a plain vacancy may persist, with other levels. Only the nearest neighbours are listed, so longer bonds may be left out.", "The remaining notes are on the crystal's structure and ground state.", "In r²SCAN+rVV10, a gap as narrow as this crystal's is often half the real one, or less."]}, "run_times": {"this_property": ["Our DFT code, r²SCAN DFPT permittivity and Born charges with their ground state (10 atoms, 192 k-points, 1,152-point k-mesh for the density and further k-points of its own for the field's response): 3.5 min on 16 vCPUs (AMD EPYC).", "Our DFT code, RPA@r²SCAN dielectric matrix at one q-point with its ground state (10 atoms, 9 k-points, 1,078 empty bands, 150 eV screening cutoff): 67 s on 16 vCPUs (AMD EPYC).", "Our DFT code, DD-RSH-CAM single point (10 atoms, 81 k-points): 3.6 min on 16 vCPUs (AMD EPYC).", "Our DFT code, DD-RSH-CAM's screened stand-in single point with band energies (10 atoms, 81 k-points, bands at 6 k-points): 4.8 min on 16 vCPUs (AMD EPYC).", "Our DFT code, r²SCAN single point, 2 runs (10 atoms): 12 s (49 k-points) and 18 s (192 k-points) on 4 vCPUs (AMD EPYC).", "Our DFT code, r²SCAN single point with band energies (10 atoms, 120 k-points, bands at 128 k-points): 17 s on 16 vCPUs (AMD EPYC).", "Our DFT code, r²SCAN single point with band energies, 3 runs (10 atoms): from 21 s (120 k-points, bands at 48 k-points) to 24 s (120 k-points, bands at 63 k-points) on 4 vCPUs (AMD EPYC), summing to 66 s.", "Our DFT code, HSE06 single point with band energies (10 atoms, 81 k-points, bands at 6 k-points): 4.8 min on 16 vCPUs (AMD EPYC).", "Our DFT code, r²SCAN DFPT permittivity and Born charges with their ground state (10 atoms, 49 k-points): 3.5 min on 16 vCPUs (AMD EPYC).", "Our DFT code, r²SCAN DFPT Γ-point phonons with their ground state (10 atoms, 49 k-points): 18 min on 16 vCPUs (AMD EPYC).", "pydefect, finite-size charge corrections, 27 runs: 2 to 4 s each on 4 vCPUs (AMD EPYC), summing to 85 s.", "Its runs, timed or not, include those on the perfect crystal, and the semilocal search for the defect's structures."]}}